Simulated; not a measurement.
{"property": "capture of carriers at a defect's level", "host": "crystalline InGaZnO₄, with Ga and Zn ordered in rows", "formula": "InGaZnO4", "space_group": "P2/m", "defect": "N on a site of O next to N on a site of O", "symbol": "N_O–N_O", "level": "(+1/0)", "lies_on": "site 3 of O's 4 kinds (2 Ga and 2 Zn at a mean 2.03 Å in the crystal) and site 3 of O's 4 kinds (2 Ga and 2 Zn at a mean 2.03 Å in the crystal)", "method": "Every value is calculated by DFT, and not measured, in our plane-wave PAW DFT code. Each is under its method's name: the screened hybrid HSE06; DD-r²SCAN, which is r²SCAN with a share of 1/ε∞ = 0.247 of unscreened exact exchange; the middle-range hybrid HISS; or plain r²SCAN, whose gap is too narrow. The cell has 168 sites, on r²SCAN's lattice, with one mean-value k-point and smooth cutoffs centred on 510 eV (HSE06 and HISS) and 540 eV (DD-r²SCAN and r²SCAN). Each charge's start came from a search of many sites, shapes and spins in r²SCAN and HSE06, on an earlier build. HSE06 relaxed those starts. To find two states that a downhill path joins, one charge's structure is then given the other charge and relaxed. Each method relaxed both states at those spins, and followed each along the line through the minima, with closed shells kept unpolarised. Lower electronic states were searched for at both minima's structures, and not at the other points. The points take a looser SCF tolerance than the default, which moved a test's energy by under 0.2 meV. Where the carrier leaves its orbital on the defect, the difference of the two curves is extended as a straight line. Levels have Kumagai and Oba's correction (Phys. Rev. B 89, 195205), and count from that method's own band edges. The ions beyond the cell are added, as a second vibration that a point charge displaces, to the relaxation energies, Huang–Rhys factors, light, barriers and cross-sections. Cross-sections follow Alkauskas, Yan and Van de Walle (Phys. Rev. B 90, 075202), on each method's anharmonic curves. All take HSE06's electron–phonon coupling with the bands within 26 meV of the edge, uncorrected for the cell's charge, and a point charge's Sommerfeld factor at HSE06's harmonic mean mass. That analysis is by our own code. There is no spin–orbit coupling, dispersion term, vibrational entropy or narrowing of the gap by vibrations.", "lab_check": {"result": "This kind missed most of the marks that were set before it was compared with measurements. Only its levels passed. The figures are HSE06's, mostly for Si, Ge and GaN, and no gate oxide or silicon nitride was checked.", "levels": "Passed in HSE06 and DD-r²SCAN, and missed in the other two. 55 of 57 were found, and missed by 0.13 eV on average (10% of the gap), and by up to 0.67. DD-r²SCAN's missed by 0.13, HISS's by 0.18 and r²SCAN's by 0.28. Differences within a host missed by 0.14 eV, which is 90% of their mean size, though those over 0.2 eV had the right sign in 93% of pairs. The only three in oxides (Ga₂O₃ and ZnO) were all about 0.4 eV too shallow (34 to 71% of their depth). HSE06's gaps of GaN and AlN are 8% too narrow, and the other hybrids' 5 to 16% too wide. Oxides' gaps may be further off.", "relaxation_energies": "Missed. 20 were too large by 0.17 eV on average (53% of the measured mean), as an offset and not a factor, and the other hybrids' were larger still. In GaN about 0.07 eV of that comes from how the measured ones are defined. Changes within a host were good to 28%, and those over 0.1 eV had the right sign in 96% of pairs. Ten phonon energies were 37% too low, largely as they leave out the ions beyond the cell.", "light": "Missed. All 16 energies were too low, by 0.45 eV on average (17%; DD-r²SCAN's missed by 12% and HISS's by 11%) and by up to 1.3 in ZnO, though changes over 0.2 eV within a host all had the right sign. Ten widths in GaN were within 11% on average, but their order was unreliable.", "cross_sections": "Missed badly. 30 of 44 got a value. The 16 that release under three times their relaxation energy were off by a median factor of 10, and by up to 10⁵. The other 14 were off by a median factor of about 6,000, and by up to 10¹⁰ or more, nearly all too low, as were all 7 at attractive centres.", "barriers": "Missed. The cross-sections' own had a value for only 11, which missed by 0.02 eV on average, or as much as their size. Of the 16 classical barriers on the curves, 8 were under 0.1 eV, and the rest were 0.12 to 2.3 eV. So a high barrier or a small cross-section here doesn't show that the real capture is slow."}, "known_error": "A random sample, of 69 levels of 25 defects, was repeated in HSE06 in a cell about twice as large, at one k-point. In gaps over 2 eV the levels moved by 0.3% of the gap on average, the relaxation energies by 1.5% of their mean and the barriers by 5% of theirs. In narrower gaps those were 1.3%, 7% and 27%, the last mostly in a few cases. Cross-sections typically moved under twofold, but at worst by over 10⁵ (in Ge). By the later, fuller set of those repeats, about one in nine distances between the minima, and one in seven Huang–Rhys factors, moved by 10% or more. Searching 26 crossings in all coordinates changed their barriers by about 20% of their mean, and lowered 5 by over 0.1 eV. In a small cell, VASP's HSE06 repeated 172 sums of the two relaxation energies to 0.3% of their mean in the wider gaps, and to 0.5% in the narrower. In one more it ended in another electronic state, and was 55% higher. A barrier that rests on an extended curve is rough. Searching 61 defects again, with three times the random moves, found a lower state at 7 of their 183 stable charges (4%).", "definitions": "Q is the mass-weighted distance along the straight line from the higher charge's minimum (x = 0) to the lower's (x = 1). A charge's relaxation energy is its energy at the other's structure above its own minimum. Its phonon energy is from the cell's curvature along Q about that minimum, and its Huang–Rhys factor counts the phonons in its relaxation. A barrier on the curves is the least classical energy at which the two states meet, with the carrier at its band's edge. Tunnelling or a crossing off the line can make a real activation energy far lower, and a repulsive centre's field adds to it. Marcus's is (released − λ)²/4λ, for the mean relaxation energy λ, where the two are within twofold. A capture is inverted if it releases more than the final charge's relaxation energy. Light's energies are vertical ones, between the level and that band's edge. They're given where they lie in the gap and both charges keep the carrier on the defect, and don't show that it glows. A width is at half height, for a Gaussian. It takes one vibration along the line for all those in the cell, and so is narrower than they would give wherever soft and stiff ones both take part. A cross-section is for direct capture by many phonons alone, into one final structure, and is the coefficient over √(3kT/m), with the density-of-states mass. It leaves out capture through excited or hydrogen-like states, other vibrations, Auger capture and light, so a real one can be far larger. The carrier is taken to be in its band, though many oxides trap holes by themselves. A host's atom between the sites, with an empty site beside it, has sometimes just swung aside by about 1 Å, with its bonds whole. A small v is a vacancy.", "notes_with_values_in_HSE06_unless_they_name_another_method": ["Some of these results are doubtful; see the notes after them."], "band_gap_eV": {"HSE06": 3.02, "DD-r²SCAN": 4.08, "HISS": 4.04, "r²SCAN": 1.79}, "level_above_valence_band_eV": {"HSE06": 0.12, "DD-r²SCAN": 0.57, "HISS": 0.41}, "distance_between_the_minima_u½Å": {"HSE06": 1.89, "DD-r²SCAN": 2.07, "HISS": 2.81}, "longest_move_of_an_atom_Å": {"HSE06": 0.12, "DD-r²SCAN": 0.13, "HISS": 0.19}, "part_of_each_relaxation_energy_from_ions_beyond_the_cell_eV": 0.26, "states": [{"charge": 1, "net_spin_μB": 1, "structure_in_HSE06": "One N lies on a 4-fold site of O, with 2 Ga at 1.90 to 1.91 Å and 1 Zn at 1.98 Å. Those two atoms are 3.35 Å apart.", "relaxation_is_a_rough_one_from_an_extended_curve_in": "HSE06, DD-r²SCAN and HISS", "relaxation_energy_eV": {"HSE06": 0.6, "DD-r²SCAN": 0.67, "HISS": 0.79}, "phonon_energy_meV": {"HSE06": 28, "DD-r²SCAN": 30, "HISS": 25}, "Huang_Rhys_factor": {"HSE06": 16.0, "DD-r²SCAN": 18.0, "HISS": 25.0}}, {"charge": 0, "net_spin_μB": 2, "structure_in_HSE06": "One N lies on a 4-fold site of O, with 2 Ga at 1.91 to 1.92 Å and 1 Zn at 1.98 Å. One N lies on a 4-fold site of O, with 2 Ga at 1.91 to 1.92 Å and 1 Zn at 1.98 Å. Those two atoms are 3.33 Å apart.", "relaxation_energy_eV": {"HSE06": 0.69, "DD-r²SCAN": 0.8, "HISS": 1.07}, "phonon_energy_meV": {"HSE06": 32, "DD-r²SCAN": 33, "HISS": 30}, "Huang_Rhys_factor": {"HSE06": 17.0, "DD-r²SCAN": 20.0, "HISS": 30.0}}], "electron_capture": {"reaction": "N_O–N_O(+1) + e⁻ → N_O–N_O(0)", "centre": "attractive", "energy_released_eV": {"HSE06": 2.9, "DD-r²SCAN": 3.51, "HISS": 3.64}, "Marcus's_barrier_eV": {"HSE06": 1.97, "DD-r²SCAN": "over 2.5", "HISS": 1.98}, "emitted_light_eV": {"HSE06": 2.21, "DD-r²SCAN": 2.71, "HISS": 2.57}, "its_width_at_0_K_eV": {"HSE06": 0.43, "DD-r²SCAN": 0.46, "HISS": 0.49}, "doubts_on_the_cross_section": "In HSE06 the capture releases over three times its relaxation energy, where one vibration gives far too little, and other routes usually take over. The coupling along the line is very weak, as it is where symmetry forbids it, so other vibrations, or a band just past the edge, may carry the capture. An attractive centre often captures much faster through its hydrogen-like states.", "direct_multiphonon_cross_section_at_300_K_cm²": {"HSE06": "under 1e-24", "DD-r²SCAN": "under 1e-24", "HISS": "under 1e-24"}, "in_HSE06": {"coupling_eV_per_u½Å": 0.0026, "coupling_taken_at": "N_O–N_O(+1)", "Sommerfeld_factor_at_300_K": 6.9}}, "hole_capture": {"reaction": "N_O–N_O(0) + h⁺ → N_O–N_O(+1)", "centre": "neutral", "energy_released_eV": {"HSE06": 0.12, "DD-r²SCAN": 0.57, "HISS": 0.41}, "barrier_rests_on_an_extended_curve_in": "HSE06, DD-r²SCAN and HISS", "barrier_on_the_curves_eV": {"DD-r²SCAN": 0.0, "HISS": 0.06}, "Marcus's_barrier_eV": {"HSE06": 0.11, "DD-r²SCAN": 0.01, "HISS": 0.07}, "absorbed_light_that_frees_the_carrier_eV": {"HSE06": 0.81, "DD-r²SCAN": 1.37, "HISS": 1.47}, "direct_multiphonon_cross_section_at_300_K_cm²": {"HSE06": 2.6e-16, "DD-r²SCAN": 1.6e-14, "HISS": 3.9e-15}, "its_range_among_the_hybrids_in_decades": 1.8, "in_HSE06": {"coupling_eV_per_u½Å": 0.031, "coupling_taken_at": "N_O–N_O(+1)", "Sommerfeld_factor_at_300_K": 1.0, "coefficient_at_300_K_cm³_per_s": 2.1e-09, "cross_section_cm²": {"150 K": 8.1e-17, "450 K": 4.6e-16}, "its_activation_energy_near_300_K_eV": 0.04}}, "agreement_between_methods": {"the_level_lies": {"in the gap's lower half": "HSE06, DD-r²SCAN and HISS"}, "the_lower_barrier_on_the_curves_is": {"the hole's": "HSE06, DD-r²SCAN and HISS"}, "the_electron's_capture_is": {"inverted": "HSE06, DD-r²SCAN and HISS"}, "the_hole's_capture_is": {"not inverted": "HSE06, DD-r²SCAN and HISS"}, "range_of_λ_among_the_hybrids_as_percent_of_its_mean": 36}, "atoms_in_HSE06": {"orbital_that_takes_the_carrier": "By Löwdin's projections at x = 0.5 and one k-point, which can make like atoms differ, it has 26% on N2 (mostly p), 26% on O3 (mostly p), 7% on Zn2 (mostly d), 6% on O6 (mostly p) and 6% on O7 (mostly p), and 12% on the half of the atoms that is furthest from the defect.", "bonds_and_near_distances_that_change_most_Å_from_+1_to_0": ["Zn2–O6 2.178 → 2.386", "N2–O3 2.76 → 2.93", "In3–O3 2.254 → 2.157", "O3–In2 2.249 → 2.157", "O3–In1 2.210 → 2.156", "Ga1–N2 1.966 → 1.917", "Ga3–N2 1.958 → 1.910"], "columns": "atom | place at x = 0, in Å from the defect's middle | move to x = 1, in Å | moments at x = 0 and 1, in μB | Bader charges likewise", "nearest_atoms": ["N1 | -0.84 1.45 0.02 | 0.00 -0.03 0.01 | 0.73 0.74 | -1.20 -1.21", "N2 | 0.84 -1.45 -0.02 | -0.02 -0.01 0.05 | 0.45 0.73 | -1.02 -1.21", "Ga1 | -0.84 -0.45 -0.15 | 0.02 -0.04 0.01 | 0.03 0.04 | 1.89 1.87", "Ga2 | -2.49 2.41 -0.13 | 0.01 -0.01 0.01 | 0.02 0.02 | 1.93 1.93", "Ga3 | 0.87 -3.40 -0.13 | -0.02 0.04 0.01 | 0.01 0.02 | 1.94 1.93", "Zn1 | 0.88 2.41 -0.16 | 0.00 -0.03 0.00 | 0.02 0.02 | 1.32 1.32", "Zn2 | 2.55 -0.43 -0.07 | -0.03 -0.02 -0.09 | -0.07 0.02 | 1.37 1.32", "Zn3 | -0.75 1.46 2.52 | 0.00 0.00 0.01 | 0.03 0.04 | 1.34 1.34", "Zn4 | 0.88 -1.40 2.56 | 0.01 0.01 -0.03 | 0.03 0.04 | 1.34 1.34", "O1 | 0.82 -3.29 2.04 | 0.00 -0.01 0.05 | 0.01 0.04 | -1.31 -1.33", "O2 | -2.44 2.35 2.08 | 0.00 0.00 0.01 | 0.04 0.03 | -1.32 -1.33", "O3 | 2.45 -0.49 -2.05 | 0.04 0.02 -0.11 | -0.31 0.02 | -1.12 -1.30", "O4 | 0.85 -3.33 -2.06 | 0.00 0.00 -0.01 | 0.03 0.02 | -1.32 -1.33", "O5 | -0.78 -0.47 2.04 | -0.02 0.00 0.05 | 0.04 0.06 | -1.31 -1.32", "O6 | 2.58 -0.42 2.10 | 0.02 0.01 0.12 | -0.04 0.01 | -1.30 -1.34", "In1 | 0.83 -1.44 -3.22 | 0.03 0.02 0.02 | 0.01 0.01 | 1.98 1.98", "In2 | 4.19 -1.44 -3.11 | -0.02 0.03 -0.03 | 0.00 0.00 | 1.98 1.98", "In3 | 2.51 1.48 -3.13 | 0.01 -0.04 -0.02 | 0.00 0.00 | 1.98 1.98", "O7 | 4.15 0.48 -4.08 | 0.06 0.03 -0.06 | -0.05 0.00 | -1.28 -1.31"]}, "curves_in_HSE06": {"columns": "x | Q in u½Å | the cell's energy in eV above its own minimum, of N_O–N_O(+1) | of N_O–N_O(0). Brackets mark a point that the curve leaves out, as one charge's electrons are changing their state there or before it, and a dash one that wasn't obtained.", "points": ["-2.36 | -4.47 | 2.652 | (5.201)", "-1.82 | -3.44 | 1.435 | 3.643", "-1.25 | -2.36 | 0.627 | 2.250", "-0.65 | -1.24 | 0.161 | 1.196", "0.00 | 0.00 | 0.000 | 0.433", "0.25 | 0.47 | 0.021 | 0.243", "0.50 | 0.95 | 0.080 | 0.108", "0.75 | 1.42 | (0.162) | 0.027", "1.00 | 1.89 | (0.215) | 0.000", "1.57 | 2.97 | (0.354) | 0.141", "2.17 | 4.11 | (0.780) | 0.604", "2.78 | 5.26 | – | 1.405", "3.41 | 6.46 | – | 2.606"]}, "host_crystal": {"primitive_cell_Å": ["6.6346 0.0248 0.0275", "-1.6479 2.8543 0.0000", "1.6985 0.9806 8.6074"], "supercell_matrix": [[-2, -3, 1], [0, 3, -1], [-1, -3, -1]], "nearest_image_Å": 13.2, "means_over_directions_in_r²SCAN": {"optical_permittivity": 4.05, "static_permittivity": 11.9, "mean_longitudinal_optical_phonon_meV": 70}, "masses_of_one_band_and_valley_in_HSE06": {"electron": {"density_of_states": 0.25, "harmonic_mean": 0.25}, "hole": {"density_of_states": 2.1, "harmonic_mean": 1.7}}}, "notes_on_the_results": {"notes_with_values_in_HSE06_unless_they_name_another_method": ["This N_O–N_O(+1) lies 2.11 eV above the lowest that was found at that charge, which lies on site 1 of O's 4 kinds (2 Ga and 2 Zn at a mean 1.99 Å in the crystal) and site 1 of O's 4 kinds (2 Ga and 2 Zn at a mean 1.99 Å in the crystal). The level between the two charges' lowest states, which needs a change of site, is at 2.23 eV from the valence band's edge.", "N_O–N_O(+1) has opposed moments, and may be a broken-symmetry stand-in for its true spin state.", "N_O–N_O(0) is never the lowest charge (a negative U), by at least 0.06 eV: +1 and -1 are equal at 2.17 eV from the valence band's edge, though their lowest states and its own aren't all on one kind of site.", "In r²SCAN a carrier spread over the cell on relaxing, so there are no values."]}, "run_times": ["HSE06 relaxation and search for lower electronic states in our DFT code, 4 runs (168 atoms): 30 to 58 s each on one H100.", "HSE06 in our DFT code: both charges' relaxations, the points of both curves, and the searches for lower electronic states (168 atoms): 324 s on one H100.", "HSE06 relaxation of the perfect supercell, and band edges in the primitive cell, in our DFT code (168 atoms): 20 s on one H200.", "HSE06 electron–phonon couplings with the band edges in our DFT code (168 atoms): 124 s on one H100.", "DD-r²SCAN in our DFT code: both charges' relaxations, the points of both curves, and the searches for lower electronic states (168 atoms): 455 s on one H100.", "DD-r²SCAN relaxation of the perfect supercell, and band edges in the primitive cell, in our DFT code (168 atoms): 27 s on one H200.", "HISS in our DFT code: both charges' relaxations, the points of both curves, and the searches for lower electronic states (168 atoms): 403 s on one H100.", "HISS relaxation of the perfect supercell, and band edges in the primitive cell, in our DFT code (168 atoms): 41 s on one H200.", "r²SCAN in our DFT code: both charges' relaxations, the points of both curves, and the searches for lower electronic states (168 atoms): 1,452 s on 32 vCPUs (AMD EPYC 9755).", "r²SCAN relaxation of the perfect supercell, and band edges in the primitive cell, in our DFT code (168 atoms): 18 s on 32 vCPUs (AMD EPYC)."]}